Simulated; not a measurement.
{"formula": "Cs2ZnPdF6", "space_group": "Fm-3m", "property": "altermagnetism and spin splitting", "method": {"name": "r²SCAN", "program": "dft", "known_error": "Its classing of a given order agreed with a second analysis for all 137 antiferromagnets in our tests, so it is as sure as the calculated order and structure."}, "notes": ["The remaining notes are on the crystal's structure and ground state.", "r²SCAN can choose the wrong magnetic order, or give one to a crystal that really has none."], "caution": "The crystal's structure or ground state is in some doubt; see the notes after the results.", "structure": {"cell": {"a": 8.594}, "sites": [["Cs", "8c", 0.25, 0.25, 0.25], ["Zn", "4a", 0, 0, 0], ["Pd", "4b", 0.5, 0.5, 0.5], ["F", "24e", 0.2406, 0, 0]], "relaxed_in": "r²SCAN", "starting_structure": "a calculated one from the Alexandria database"}, "values": {"is_altermagnet": false, "largest_spin_moment_within_a_sphere_μB": 1.42}, "ground_state": {"method": "r²SCAN", "program": "dft", "energy_above_hull_meV_per_atom": 28, "magnetic_order": "antiferromagnetic"}, "notes_on_the_results": {"notes": ["In the calculated order, spins are opposed in 2/3 of the Pd–Pd pairs at 6.08 Å and in none at 8.59 Å. The real crystal's pattern can be another.", "It isn't an altermagnet, since a translation takes one spin's atoms to the other's, which makes the two spins' bands the same at every k-point. None of the orders that were searched is one.", "The remaining notes are on the crystal's structure and ground state.", "Without a U, the gap in r²SCAN of a compound with moments on an open d shell can be several times too narrow."]}}